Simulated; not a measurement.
{"formula": "NaLaCoWO6", "space_group": "P2_1", "property": "phonon spectrum", "method": {"name": "harmonic phonons by finite displacements in r²SCAN+U", "program": "The DFT code for the forces and phonopy 4.13 for the interpolation, with our own scripts for the force constants and sums", "known_error": "In our tests of r²SCAN on magnetic insulators, mostly with a U, the highest optical frequency at Γ, without any longitudinal shift, was typically 1% from the measured one and at worst 35% (17 crystals), and the entropy, which lacks the spins' part, up to 22% too low (4)."}, "notes": ["The force constants are from frozen waves at 8 distinct wavevectors, on a superlattice that is at least 11 Å across.", "The LO–TO splitting is from Born charges and ε∞ found by perturbation theory with PBEsol+U, on the crystal as relaxed in PBEsol+U, with a U of 3.32 eV on Co and 6.2 eV on W, so the longitudinal modes and the highest frequency are less sure than the rest.", "The optical frequencies at Γ are without the shift of the longitudinal modes.", "The sums over the modes are given whether or not the crystal survives to each temperature, and leave out anharmonicity, thermal expansion and the spins' part.", "An instability between the calculated wavevectors could be missed, as could a weak one to a uniform strain.", "The Debye temperature is that of a Debye spectrum with the same mean frequency, and can lie far from the usual one, which rests on the sound waves.", "The dispersion's lines are in the reciprocal axes of the conventional cell, and run from Γ up to the wave that doubles the primitive cell. A point with * is interpolated, which is least sure for the lowest branches, and can make a real mode imaginary. At ζ = 0 the longitudinal modes have their shift for that direction.", "Wavevectors q are in the reciprocal axes of the conventional cell.", "The values leave out spin–orbit coupling.", "The remaining notes are on the crystal's structure and ground state.", "In our tests on oxides, the gap in r²SCAN with a U missed measured ones by 0.5 eV on average, and was about as often too wide as too narrow.", "r²SCAN+U can choose the wrong magnetic order, or give one to a crystal that really has none.", "With a U, an order of the d orbitals can distort a crystal far more than it really does."], "caution": "Some of these results are doubtful; see the notes after them.", "structure": {"cell": {"a": 5.524, "b": 5.552, "c": 7.9, "beta": 90.35}, "sites": [["Na", "2a", 0.2409, 0, 0.4995], ["La", "2a", 0.2542, 0.9418, 0.9987], ["Co", "2a", 0.2514, 0.4725, 0.2544], ["W", "2a", 0.248, 0.4732, 0.7297], ["O", "2a", 0.0215, 0.7696, 0.2785], ["O", "2a", 0.0544, 0.751, 0.7161], ["O", "2a", 0.1752, 0.4874, 0.992], ["O", "2a", 0.3303, 0.4512, 0.5088], ["O", "2a", 0.4612, 0.2099, 0.7995], ["O", "2a", 0.4833, 0.1851, 0.202]], "relaxed_in": "r²SCAN+U (U = 2.3 eV on Co and 3 eV on W)", "starting_structure": "a calculated one from the Open Quantum Materials Database"}, "values": {"has_imaginary_modes": false, "highest_frequency_cm-1": 891, "optical_frequencies_at_gamma_cm-1": [81, 88, 98, 108, 117, 123, 124, 129, 131, 143, 144, 148, 150, 151, 158, 167, 177, 190, 191, 205, 217, 220, 221, 233, 237, 245, 257, 262, 275, 286, 290, 303, 307, 317, 318, 341, 372, 376, 386, 418, 419, 430, 447, 461, 477, 498, 528, 539, 540, 606, 606, 639, 646, 737, 793, 850, 860], "highest_longitudinal_frequency_at_gamma_cm-1": 888, "frequencies_at_zone_boundary_cm-1": {"q = (0, 0, 1/2)": [46, 47, 78, 79, 93, 99, 105, 114, 120, 123, 125, 133, 138, 145, 146, 162, 166, 169, 172, 175, 182, 183, 191, 210, 221, 228, 235, 237, 249, 257, 270, 283, 286, 288, 308, 308, 313, 338, 352, 354, 405, 410, 414, 423, 449, 450, 462, 479, 496, 538, 541, 581, 605, 625, 643, 643, 734, 813, 862, 891], "q = (1/2, 0, 1/2)": [65, 75, 78, 88, 93, 98, 103, 107, 119, 127, 129, 141, 143, 146, 157, 161, 168, 168, 176, 176, 180, 187, 201, 208, 213, 219, 229, 232, 249, 252, 259, 269, 277, 305, 310, 321, 326, 335, 335, 341, 397, 404, 419, 423, 438, 453, 472, 489, 503, 515, 530, 530, 638, 647, 650, 706, 731, 812, 854, 871], "q = (0, 1/2, 1/2)": [73, 73, 78, 78, 91, 91, 107, 107, 119, 119, 141, 141, 153, 153, 165, 165, 173, 173, 181, 181, 197, 197, 216, 216, 227, 227, 233, 233, 254, 254, 272, 272, 283, 283, 299, 299, 333, 333, 356, 356, 405, 405, 430, 430, 440, 440, 477, 477, 492, 492, 548, 548, 606, 606, 694, 694, 781, 781, 862, 862], "q = (1/2, 0, 0)": [73, 76, 80, 86, 96, 102, 110, 113, 120, 125, 131, 139, 140, 144, 151, 152, 161, 165, 169, 172, 185, 190, 200, 204, 222, 223, 230, 235, 240, 262, 269, 282, 282, 289, 306, 309, 316, 332, 335, 392, 399, 408, 412, 417, 434, 452, 480, 492, 500, 518, 530, 530, 641, 644, 663, 709, 729, 813, 847, 863], "q = (1/2, 1/2, 0)": [74, 74, 85, 85, 95, 95, 111, 111, 123, 123, 135, 135, 141, 141, 145, 145, 153, 153, 190, 190, 199, 199, 213, 213, 220, 220, 228, 228, 256, 256, 282, 282, 294, 294, 317, 317, 342, 342, 378, 378, 389, 389, 418, 418, 437, 437, 482, 482, 508, 508, 587, 587, 596, 596, 701, 701, 764, 764, 851, 851], "q = (0, 1/2, 0)": [79, 79, 80, 80, 97, 97, 111, 111, 122, 122, 141, 141, 148, 148, 157, 157, 169, 169, 179, 179, 195, 195, 218, 218, 221, 221, 234, 234, 259, 259, 273, 273, 289, 289, 307, 307, 334, 334, 360, 360, 401, 401, 428, 428, 442, 442, 480, 480, 495, 495, 548, 548, 606, 606, 703, 703, 780, 780, 854, 854], "q = (1/2, 1/2, 1/2)": [83, 83, 88, 88, 94, 94, 105, 105, 119, 119, 132, 132, 141, 141, 150, 150, 173, 173, 187, 187, 199, 199, 210, 210, 223, 223, 227, 227, 249, 249, 291, 291, 305, 305, 311, 311, 334, 334, 372, 372, 388, 388, 421, 421, 437, 437, 478, 478, 507, 507, 585, 585, 599, 599, 696, 696, 767, 767, 855, 855]}, "dispersion_cm-1": {"(ζ, 0, 0)": {"ζ = 0": [0, 0, 0, 81, 88, 98, 108, 117, 124, 125, 129, 131, 144, 145, 148, 150, 154, 158, 167, 182, 190, 191, 205, 217, 220, 222, 237, 244, 245, 258, 262, 275, 286, 300, 303, 307, 318, 325, 372, 375, 386, 412, 418, 423, 447, 461, 477, 478, 500, 528, 539, 541, 606, 639, 640, 706, 737, 812, 850, 860], "ζ = 1/4*": [43, 44, 78, 88, 89, 106, 107, 114, 115, 129, 129, 135, 139, 143, 147, 151, 155, 159, 170, 177, 184, 196, 202, 211, 222, 226, 233, 237, 243, 262, 268, 278, 283, 292, 302, 308, 319, 332, 358, 381, 392, 397, 417, 429, 439, 456, 472, 500, 501, 517, 531, 535, 626, 642, 651, 709, 733, 813, 848, 862], "ζ = 1/2": [73, 76, 80, 86, 96, 102, 110, 113, 120, 125, 131, 139, 140, 144, 151, 152, 161, 165, 169, 172, 185, 190, 200, 204, 222, 223, 230, 235, 240, 262, 269, 282, 282, 289, 306, 309, 316, 332, 335, 392, 399, 408, 412, 417, 434, 452, 480, 492, 500, 518, 530, 530, 641, 644, 663, 709, 729, 813, 847, 863]}, "(0, ζ, 0)": {"ζ = 0": [0, 0, 0, 83, 88, 101, 108, 117, 123, 125, 131, 134, 143, 148, 148, 150, 151, 165, 167, 177, 190, 193, 205, 217, 221, 233, 236, 240, 245, 257, 263, 276, 286, 290, 305, 317, 318, 341, 372, 376, 379, 417, 419, 430, 437, 447, 462, 479, 498, 528, 540, 557, 606, 609, 646, 737, 745, 793, 850, 860], "ζ = 1/4*": [45, 46, 73, 87, 94, 100, 109, 109, 128, 128, 133, 136, 143, 145, 153, 156, 160, 164, 172, 185, 188, 195, 205, 218, 221, 230, 231, 238, 252, 258, 268, 282, 285, 289, 301, 314, 329, 347, 349, 378, 382, 412, 421, 434, 437, 448, 467, 484, 493, 508, 551, 553, 600, 610, 668, 727, 760, 791, 850, 859], "ζ = 1/2": [79, 79, 80, 80, 97, 97, 111, 111, 122, 122, 141, 141, 148, 148, 157, 157, 169, 169, 179, 179, 195, 195, 218, 218, 221, 221, 234, 234, 259, 259, 273, 273, 289, 289, 307, 307, 334, 334, 360, 360, 401, 401, 428, 428, 442, 442, 480, 480, 495, 495, 548, 548, 606, 606, 703, 703, 780, 780, 854, 854]}, "(0, 0, ζ)": {"ζ = 0": [0, 0, 0, 81, 88, 98, 108, 117, 123, 124, 129, 131, 144, 144, 148, 151, 158, 163, 167, 180, 190, 191, 207, 217, 220, 231, 235, 237, 245, 259, 262, 275, 286, 290, 303, 307, 318, 338, 372, 373, 386, 392, 418, 430, 447, 450, 461, 477, 498, 539, 540, 577, 606, 621, 639, 647, 737, 809, 860, 888], "ζ = 1/4*": [30, 31, 56, 80, 85, 99, 109, 113, 119, 126, 130, 139, 140, 143, 147, 153, 163, 164, 168, 180, 185, 189, 195, 215, 221, 230, 235, 237, 246, 258, 267, 279, 286, 289, 305, 309, 316, 338, 358, 366, 395, 403, 417, 426, 448, 451, 461, 478, 497, 539, 540, 579, 605, 623, 640, 646, 736, 811, 861, 890], "ζ = 1/2": [46, 47, 78, 79, 93, 99, 105, 114, 120, 123, 125, 133, 138, 145, 146, 162, 166, 169, 172, 175, 182, 183, 191, 210, 221, 228, 235, 237, 249, 257, 270, 283, 286, 288, 308, 308, 313, 338, 352, 354, 405, 410, 414, 423, 449, 450, 462, 479, 496, 538, 541, 581, 605, 625, 643, 643, 734, 813, 862, 891]}}, "density_of_states": {"bin_width_cm-1": 50, "percent_of_modes": [1, 9, 15, 13, 11, 8, 8, 5, 7, 5, 4, 2, 3, 2, 2, 2, 1, 3]}, "mean_frequency_cm-1": 322, "mean_frequency_by_element_cm-1": {"Na": 156, "La": 134, "Co": 209, "W": 195, "O": 421}, "debye_temperature_of_the_mean_frequency_K": 618, "widest_gap_cm-1": 25, "branch_groups": [{"branches": 58, "range_cm-1": [0, 822], "kinetic_energy_percent": {"O": 59, "Co": 10, "La": 10, "Na": 10, "W": 10}}, {"branches": 2, "range_cm-1": [847, 891], "kinetic_energy_percent": {"O": 98}}], "zero_point_energy_meV_per_atom": 59.9, "vibrational_free_energy_meV_per_atom": {"50 K": 60, "100 K": 58, "200 K": 47, "298 K": 28, "600 K": -68, "1000 K": -252}, "vibrational_entropy_J_per_K_mol_atoms": {"50 K": 1.6, "100 K": 6.0, "200 K": 15.1, "298 K": 22.4, "600 K": 37.7, "1000 K": 49.9}, "isochoric_heat_capacity_J_per_K_mol_atoms": {"50 K": 3.7, "100 K": 9.5, "200 K": 16.5, "298 K": 19.9, "600 K": 23.3, "1000 K": 24.3}, "isochoric_specific_heat_at_298_K_J_per_g_K": 0.397, "mean_on_site_force_constant_N_per_m": {"Na": 37, "La": 189, "Co": 167, "W": 677, "O": 206}, "rms_displacement_along_one_axis_at_298_K_Å": {"Na": 0.132, "La": 0.074, "Co": 0.07, "W": 0.06, "O": 0.09}, "rms_displacement_along_one_axis_at_0_K_Å": {"Na": 0.072, "La": 0.033, "Co": 0.039, "W": 0.027, "O": 0.058}, "rms_displacement_by_axis_at_298_K_Å": {"Na": {"a": 0.122, "b": 0.138, "c": 0.134}, "La": {"a": 0.071, "b": 0.074, "c": 0.077}, "Co": {"a": 0.068, "b": 0.07, "c": 0.07}, "W": {"a": 0.059, "b": 0.06, "c": 0.061}, "O": {"a": 0.087, "b": 0.092, "c": 0.089}}}, "ground_state": {"method": "r²SCAN+U", "program": "dft", "energy_above_hull_meV_per_atom": 0, "magnetic_order": "antiferromagnetic"}, "notes_on_the_results": {"notes": ["The zone's boundary is listed only where a wave doubles the cell. The softest mode there has 41% of its kinetic energy on La, 34% on W and 14% on O, and moves the atoms mostly along b. La moves furthest.", "The forces are those of its calculated antiferromagnetic order at 0 K.", "Its d or f orbitals are ordered, and how its modes split depends on which of their states the search found.", "The remaining notes are on the crystal's structure and ground state.", "The crystal's relaxation began in space group P2_1/m with 20 atoms in the primitive cell, and didn't keep that symmetry."]}, "run_times": {"this_property": ["r²SCAN+U single point, 271 runs (spin-polarised): from 47 s (40 atoms, 32 k-points) to 4.9 min (80 atoms, 16 k-points) on 16 vCPUs, summing to 9.1 h.", "PBEsol+U single point, 2 runs (40 atoms, 16 k-points, spin-polarised): 28 to 76 s each on 4 vCPUs (AMD EPYC).", "PBEsol+U single point (40 atoms, 80 k-points, spin-polarised): 39 s on 16 vCPUs (AMD EPYC).", "PBEsol+U search for the lowest filling of the orbitals (40 atoms, 9 k-points, spin-polarised, light settings): 8.0 min on 4 vCPUs (AMD EPYC).", "PBEsol+U relaxation (40 atoms, 16 k-points, spin-polarised, 7 steps): 41 s on 16 vCPUs (AMD EPYC).", "PBEsol+U single point with band energies, 2 runs (40 atoms, 80 k-points, spin-polarised): 70 s (bands at 21 k-points) and 1.7 min (bands at 72 k-points) on 16 vCPUs (AMD EPYC).", "PBEsol+U DFPT permittivity and Born charges with their ground state (40 atoms, 32 k-points, 128-point k-mesh for the field's response in a reduced basis, spin-polarised): 11 min on 32 vCPUs (AMD EPYC).", "phonopy, phonon spectrum and thermal properties from given force constants (20 atoms): 6 s on 4 vCPUs (AMD EPYC).", "phonopy, phonon density of states from given force constants (20 atoms): 3 s on 4 vCPUs (AMD EPYC).", "phonopy, phonon dispersion from given force constants (20 atoms): 2 s on 4 vCPUs (AMD EPYC).", "Together these used 154 vCPU-hours."]}}